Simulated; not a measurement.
{"formula": "CrBrF6", "space_group": "P2_1", "property": "electric field gradients and quadrupole couplings", "method": {"name": "r²SCAN+rVV10", "program": "dft", "known_error": "In our tests on 74 crystals, none a known magnet or with a U, 83 quadrupole couplings lay typically 10% from the measured ones, but small ones can be far off, and in four salts with nearly degenerate d orbitals Fe's Mössbauer splittings were mostly 1.6 to 3 times too large."}, "notes": ["The gradients are for atoms at rest. Vzz is the tensor's principal value of largest size. A coupling is the size of eQVzz/h, for the isotope's tabulated quadrupole moment Q (Stone, IAEA, INDC(NDS)-0833, 2021). A site's number counts its element's sites in the structure's order.", "The gradients are those of the magnetic state, whose order, uneven filling of the orbitals or slight distortion can give a site a gradient or an asymmetry that the structure's symmetry forbids. Where it makes a site's atoms differ, the largest is given. An NQR line leaves out the hyperfine field of that order, which would split it.", "The remaining notes are on the crystal's structure and ground state.", "Without a U, the gap in r²SCAN+rVV10 of a compound with moments on an open d shell can be several times too narrow.", "r²SCAN+rVV10 can choose the wrong magnetic order, or give one to a crystal that really has none."], "caution": "Some of these results are doubtful; see the notes after them.", "values": {"sites": {"Cr": {"Vzz_1e21_V_per_m2": 0.4, "asymmetry": 0.87, "isotope": "53Cr", "quadrupole_coupling_size_MHz": 1.46, "highest_NQR_line_MHz": 0.818}, "Br": {"Vzz_1e21_V_per_m2": -155, "asymmetry": 0.11, "Vzz_axis": "at 89° to its shortest bond (to F)", "isotope": "79Br", "quadrupole_coupling_size_MHz": 1159, "highest_NQR_line_MHz": 581}, "F1": {"Vzz_1e21_V_per_m2": 11.4, "asymmetry": 0.69}, "F2": {"Vzz_1e21_V_per_m2": 30.4, "asymmetry": 0.19}, "F3": {"Vzz_1e21_V_per_m2": 11.9, "asymmetry": 0.3}, "F4": {"Vzz_1e21_V_per_m2": 30.3, "asymmetry": 0.2}, "F5": {"Vzz_1e21_V_per_m2": 13.2, "asymmetry": 0.52}, "F6": {"Vzz_1e21_V_per_m2": 11.9, "asymmetry": 0.28}}}, "structure": {"cell": {"a": 4.646, "b": 4.622, "c": 10.786, "beta": 96.26}, "sites": [["Cr", "2a", 0.2325, 0, 0.4365], ["Br", "2a", 0.2382, 0.5394, 0.1845], ["F", "2a", -0.012, 0.2851, 0.6901], ["F", "2a", 0.1203, 0.809, 0.0739], ["F", "2a", 0.0656, 0.7819, 0.5624], ["F", "2a", 0.4249, 0.3572, 0.0735], ["F", "2a", 0.3968, 0.2001, 0.3083], ["F", "2a", 0.4653, 0.2194, 0.5608]], "relaxed_in": "r²SCAN+rVV10", "starting_structure": "a guess, made by putting other elements into another crystal's structure, and relaxing or resizing it with learned potentials"}, "ground_state": {"method": "r²SCAN+rVV10", "program": "dft", "energy_above_hull_meV_per_atom": 20, "magnetic_order": "antiferromagnetic"}, "notes_on_the_results": {"notes": ["Among the atoms of Br, Vzz lies along 2 different directions.", "By Löwdin's projections, Br's p orbital along the axis of Vzz holds 1.98 electrons, and the two across it 0.81 each on average. These counts move charge from anions to cations, so they compare only between sites with like neighbours, and to about 0.03 electron. In our tests such counts followed large changes of a gradient, but not always those of about 10%.", "Where the asymmetry is near 1, Vzz's sign and axis say little.", "The remaining notes are on the crystal's structure and ground state.", "The crystal's relaxation moved far from the starting structure."]}, "run_times": {"this_property": ["r²SCAN+rVV10 single point with electric field gradients (16 atoms, 168 k-points, spin-polarised): 48 s on 16 vCPUs (Intel Xeon).", "r²SCAN+rVV10 single point (16 atoms, 168 k-points, spin-polarised): 28 s on 16 vCPUs (AMD EPYC).", "Together these used 20 vCPU-minutes."]}}